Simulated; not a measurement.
{"formula": "Y10FeAl3", "space_group": "P6_3/mmc", "property": "magnetic ground state among collinear orders", "method": {"name": "r²SCAN", "program": "dft", "known_error": "On metals of V to Ni other than oxides and halides in our tests, it told rightly whether a magnet has a net moment or is an antiferromagnet in 82 of 96, made strong magnets' net moments 14% too large on average, and gave moments to 13 of 22 that have no magnetic order. Its competing phases and elements may have used any of our builds. Put on one zero, their energies agreed within 0.13 meV per atom in nine of ten, but about one magnetic run in fifty ended in another state."}, "notes": ["The moments are spins alone, and a site's is that within a sphere whose radius is about 0.4 of its atom's shortest bond.", "A label such as Y1 counts that element's sites, in the structure's order.", "r²SCAN puts the magnetic metals Cr, Fe and Co too low in energy beside many of their compounds, so one that has been made can seem unstable, most of all where that element is among its competing phases.", "Plain r²SCAN's moments in the antiferromagnetic metals that we tested were about right where the measured ones are large, but 1 to 2 μB too high where those are about 2 μB or less. Plain r²SCAN also gives moments, small or large, to many metals that have no magnetic order."], "caution": "Some of these results are doubtful; see the notes after them.", "structure": {"cell": {"a": 9.57, "c": 9.675}, "sites": [["Y", "2a", 0, 0, 0], ["Y", "6h", 0.5406, 0.0812, 0.25], ["Y", "12k", 0.2083, 0.4166, 0.0619], ["Fe", "2c", "1/3", "2/3", 0.25], ["Al", "6h", 0.8883, 0.7766, 0.25]], "relaxed_in": "r²SCAN", "starting_structure": "a guess, made by putting other elements into another crystal's structure, and relaxing or resizing it with learned potentials"}, "values": {"magnetic_order": "antiferromagnetic", "kind_of_order_is_decided_in_this_method": true, "net_moment_μB_per_formula_unit": 0.0, "site_moments_μB": {"Y1": [0.07, -0.07, 0.0], "Y2": [0.15, -0.15, 0.12, -0.12], "Y3": [0.13, -0.13], "Fe": [1.98, -1.98]}, "list_of_orders": [{"order": "the ground state's order (spins opposed in half of the Fe–Fe pairs at 7.34 Å)", "energy_meV_per_magnetic_atom": -19.9}, {"order": "spins opposed in 2/3 of the Fe–Fe pairs at 7.34 Å", "energy_meV_per_magnetic_atom": -18.1}, {"order": "spins opposed in all of the Fe–Fe pairs at 7.34 Å", "energy_meV_per_magnetic_atom": -3.6}, {"order": "spins opposed in 1/3 of the Fe–Fe pairs at 7.34 Å", "energy_meV_per_magnetic_atom": -2.0}, {"order": "parallel spins on Fe", "energy_meV_per_magnetic_atom": 0}]}, "ground_state": {"method": "r²SCAN", "program": "dft", "energy_above_hull_meV_per_atom": 32}, "notes_on_the_results": {"notes": ["By their coarse meshes of k-points, the list's energies can be several meV off.", "Spins are opposed in half of the Fe–Fe pairs at 7.34 Å and in 2/3 at 9.57 Å. The spins form (101) layers 1.1 to 5.2 Å apart, two up and two down.", "This is the lowest state found from nine collinear starts. The list's distances and energies, per Fe, are from rougher runs with fewer k-points, on the structure relaxed from parallel spins. With the two compared states relaxed and with the full k-points, this state lies 23 meV per Fe below the state whose large Fe spins are parallel. The list leaves out the state without moments, which lies at +202.", "In its magnetic order, a distortion shifts atoms by up to 0.02 Å, which is averaged out in the structure that is given."]}}